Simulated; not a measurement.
{"title": "Selective deposition: the packing of a layer of SiMe₂(C₂H₄CF₃)(NMe₂) [(dimethylamino)dimethyl(3,3,3-trifluoropropyl)silane] on bare TiN(100)", "series": [{"series": "Selective deposition: a layer of SiMe₂(C₂H₄CF₃)(NMe₂) [(dimethylamino)dimethyl(3,3,3-trifluoropropyl)silane] on each surface", "what_changes": "the surface"}, {"series": "Selective deposition: a layer of each inhibitor on bare TiN(100)", "what_changes": "the inhibitor"}], "layer": "a layer of SiC₇H₁₅NF₃ from SiMe₂(C₂H₄CF₃)(NMe₂), held by C–Ti and N–Ti bonds", "equation": "SiMe₂(C₂H₄CF₃)(NMe₂) → SiC₇H₁₅NF₃* + ½ H₂", "notation": "A star marks what is bound to the surface.", "method": {"slab": "The slab was cut from the bulk crystal, with 4 atomic layers. The lowest 2 are held at the bulk's places. Its pattern was then repeated in a wider cell. For this record DFT relaxed all but the 80 held atoms of the slab's 160 (Ti₈₀N₈₀), in a periodic cell of 13.36 by 13.36 Å at 90° (1.78 nm²) that is 27.5 Å high.", "dft": "Plane-wave PAW DFT, with a cutoff of 570 eV (around which the plane waves fade out), a 2×2 mesh of k-points shifted from Γ by 0.5 and 0.5 of a step, Gaussian smearing of 0.2 eV and a dipole correction. Each gas is one molecule in a box, at the same cutoff. Structures were converged on r²SCAN+rVV10's own forces, nearly always to 0.04 eV/Å, and to 0.1 unless a doubt says otherwise, by our optimiser, in which a learned potential only chooses the next point. Each energy is then a single point with a search for lower electronic states, magnetic ones included. The values in optB88-vdW, rev-vdW-DF2 and RPBE are such single points on r²SCAN+rVV10's structures, and not those methods' own minima or saddles. RPBE has no dispersion term, so can put a state that dispersion binds, as it does a large adsorbed molecule, far too high.", "form": "Its form is the product of a first reaction on the clean face: scission of one of its C–H bonds on the face's metal atoms. Our rule on r²SCAN+rVV10's rates picked it as the likeliest to last, of the forms that were calculated. The hydrogen that it leaves on the face is taken to go as H₂, with no barrier calculated. The fragment may well go on to lose more, which this layer leaves out.", "search": "Molecules were added one at a time, from 405 starts in all, which the potential PET-MAD (PET-MAD-S 1.6, learned from r²SCAN without spin), with D3(BJ) added, relaxed and ranked. The molecules could change their sites, and evenly spaced starts were tried too. The best were also annealed from 450 K with a second learned potential. At each listed coverage DFT took a few steps from the best few of each search, and relaxed the lowest. A lower packing may exist."}, "known_errors": ["This method's transition states missed our check against measurements: r²SCAN+rVV10 put 18 of 19, mostly of small molecules on silicon and metals, lower against the gas than experiments do, and was off by 0.38 eV on average (76% of their mean size, or 3.7 decades in a rate at 250 °C), and rev-vdW-DF2 by 0.30 eV (59%). A second check judged r²SCAN+rVV10's mean errors by pass marks that we fixed beforehand. Its measurements are mostly of small molecules, and its desorptions mostly of weakly bound ones, near 200 K. The 55 free-energy barriers to desorption from metals were 22% off, mostly too high, which passes, but is no better than guessing one value for all (rev-vdW-DF2 was 30% off, mostly too low, and misses). Without Au and Ag r²SCAN+rVV10's error is 32%, which would miss. The 31 on bare oxides and graphite were 18% off, which passes (rev-vdW-DF2 was 29% off, and misses). The 20 prefactors of desorption were 1.5 decades off, mostly too high, which only just passes, but is no better than guessing one value for all. The 16 free-energy barriers to a first reaction on metals were 26% off, mostly too low, which misses (rev-vdW-DF2 was 26% off, mostly too low, and misses). The 14 free-energy barriers to a layer's decomposition on metals were 51% off, mostly too high, which misses, and is no better than guessing one value for all (rev-vdW-DF2 was 50% off, and misses). The worst was four times too high, in a perfect layer that left its fragments no free site, and 3 more layers gave no value. The 10 chances that a precursor reacts at a collision were 4.2 decades off, too high in 8, which misses, and is no better than guessing one value for all (rev-vdW-DF2 was 4.0 decades off, too high in 8, and misses). About half of those references are our estimates from the dose that saturates a face, whereas the calculation is for its best site. The 12 chances that H₂ or CH₄ reacts at a collision with a metal were 1.6 decades off, too high in 12, which passes (rev-vdW-DF2 was 1.0 decades off, too high in 10, and passes). The 43 full layers' densities were 27% off, which misses. On metals the outcome was right for 42 of 43 molecules that react on heating, and 18 of 27 that leave whole, which misses. Another 5 of its slowest cases hadn't ended. No rate was checked for a precursor of Mo, Ru or Hf, on a native oxide, or for any precursor on a layer.", "Of 30 random early layers that were searched again, twice as hard and from another seed, 28 (nine on conductors) were compared in r²SCAN+rVV10, as the other two had since been given another form. The full layer's count changed in 10 (36%), by one molecule in seven and by two in three, so its density is rough. At the same coverage the mean energy of adding moved by 0.05 eV on average (4% of its mean size), either way. The first molecule's moved by over 0.1 eV in five, and by 0.69 eV (32%) at most.", "Every molecule takes one form, that of the first on the clean face, and counts only if it lies about as close to the face as that. Later reactions, such as further bonds to the face or cross-links, are left out, as are the barriers to adding each molecule. The cell holds a whole number of molecules, so the density comes in steps of 0.56 per nm². A real layer has disorder and gaps that so small a cell can't show.", "Energies are electronic ones, extrapolated to no smearing, with no zero-point, thermal or entropy terms and no spin–orbit coupling. They hold for this slab and coverage, and the slab's size wasn't varied for this case.", "These are calculated steps on ideal slabs, and no forecast of whether or where a film grows, even where the methods agree. A rule that we built on such steps called 22 of 50 published cases of selective deposition rightly (44%), where always saying “no selectivity” gets 25."], "coverages": {"about": "An energy of adding is the equation's, for each molecule that was added since the row before, and is negative where that is favourable. Heights are those of each molecule's top atom above the clean face's four highest heavy atoms. The hidden share and the widest opening (a circle's diameter) are of the molecules' van der Waals spheres, seen from straight above. The spacing is the mean distance to the nearest molecule's foot. Charges are Bader's, for each molecule's largest fragment. All but the energies are r²SCAN+rVV10's.", "in_order": [{"molecules": 0, "per_nm2": 0.0, "dipole_e_Å": -0.25, "work_function_eV": 2.81}, {"molecules": 1, "per_nm2": 0.6, "energy_of_adding_eV": {"r²SCAN+rVV10": -1.19, "rev-vdW-DF2": -0.78, "optB88-vdW": -1.07, "RPBE": 1.28}, "bonds_to_the_face": {"C–Ti": {"for_each_molecule": 1.0, "mean_Å": 2.22}, "N–Ti": {"for_each_molecule": 1.0, "mean_Å": 2.43}}, "heights_Å": [5.5], "spacing_Å": 13.4, "hidden_share": 0.32, "widest_opening_Å": 8.3, "charge_e": -0.68, "dipole_e_Å": -0.19, "work_function_eV": 2.73}, {"molecules": 2, "per_nm2": 1.1, "bonds_to_the_face": {"C–Ti": {"for_each_molecule": 1.0, "mean_Å": 2.23}, "N–Ti": {"for_each_molecule": 1.0, "mean_Å": 2.43}}, "heights_Å": [5.5, 5.5], "spacing_Å": 7.6, "hidden_share": 0.64, "widest_opening_Å": 4.6, "charge_e": -0.67, "dipole_e_Å": -0.15, "work_function_eV": 2.68}, {"molecules": 3, "per_nm2": 1.7, "is": "the full layer", "bonds_to_the_face": {"C–Ti": {"for_each_molecule": 1.0, "mean_Å": 2.21}, "N–Ti": {"for_each_molecule": 1.0, "mean_Å": 2.44}}, "heights_Å": [5.5, 5.6, 6.4], "spacing_Å": 6.3, "hidden_share": 0.88, "widest_opening_Å": 2.9, "charge_e": -0.62, "dipole_e_Å": -0.55, "work_function_eV": 3.07}, {"molecules": 4, "per_nm2": 2.2, "is": "one more than the full layer", "bonds_to_the_face": {"C–Ti": {"for_each_molecule": 1.0, "mean_Å": 2.24}, "N–Ti": {"for_each_molecule": 1.0, "mean_Å": 2.37}}, "heights_Å": [5.9, 5.9, 6.2, 6.2], "spacing_Å": 6.6, "hidden_share": 0.99, "widest_opening_Å": 0.4, "charge_e": -0.61, "dipole_e_Å": -0.65, "work_function_eV": 3.15}]}, "full_layer": {"criterion": "By our own criterion the layer is full once further molecules would each gain over 0.5 eV less than the first, on average. That is the least limit that we use.", "molecules": 3, "per_nm2": 1.7, "count_by_each_method_among_the_listed_coverages": {"r²SCAN+rVV10": 3, "rev-vdW-DF2": 3, "optB88-vdW": 3, "RPBE": 3}}, "values": [{"quantity": "the energy of adding the first molecule", "eV": {"r²SCAN+rVV10": -1.19, "rev-vdW-DF2": -0.78, "optB88-vdW": -1.07, "RPBE": 1.28}, "agreement": "The slab's 3 methods with dispersion agree on the sign, and span 0.41 eV, or 34% of r²SCAN+rVV10's value. RPBE, without dispersion, has the opposite sign to r²SCAN+rVV10."}, {"quantity": "the mean energy of adding a molecule, up to the full layer", "eV": {"r²SCAN+rVV10": -1.11, "rev-vdW-DF2": -0.75, "optB88-vdW": -1.1, "RPBE": 1.45}, "agreement": "The slab's 3 methods with dispersion agree on the sign, and span 0.36 eV, or 32% of r²SCAN+rVV10's value. RPBE, without dispersion, has the opposite sign to r²SCAN+rVV10."}], "notes": ["On a 3×3 mesh of k-points, r²SCAN+rVV10 moves the first molecule's energy by -0.06 eV (5%).", "On a 3×3 mesh of k-points, r²SCAN+rVV10 moves the full layer's mean energy by -0.05 eV (4%)."], "structure": {"about": "The full layer as r²SCAN+rVV10 relaxed it, in Å, without the hydrogens on carbon. The vacuum lies along +z.", "cell_in_the_plane": [[13.36, 0.0], [0.0, 13.36]], "molecules": ["Si 9.75 11.14 15.59; C 9.39 11.50 17.40; C 10.52 12.47 14.63; F 12.89 8.38 17.46; C 13.36 9.27 16.56; F 14.44 9.86 17.12; F 13.83 8.55 15.51; C 12.33 10.29 16.14; C 10.99 9.70 15.69; C 7.59 9.46 15.38; N 8.12 10.72 14.84; C 7.18 11.80 15.24", "Si 4.12 3.63 15.52; C 4.40 3.85 17.38; C 5.41 2.69 14.66; F 1.86 -0.93 16.03; C 1.49 0.36 15.89; F 0.57 0.38 14.89; F 0.84 0.72 17.00; C 2.70 1.23 15.62; C 2.44 2.73 15.49; C 2.91 6.08 15.34; N 4.04 5.31 14.81; C 5.28 6.02 15.21", "Si 10.86 3.80 15.53; C 11.38 4.09 17.32; C 11.98 2.67 14.66; F 7.61 2.24 18.77; C 8.20 2.10 17.57; F 9.41 1.55 17.78; F 7.48 1.17 16.89; C 8.27 3.40 16.83; C 9.03 3.29 15.50; C 9.87 6.35 15.28; N 10.90 5.44 14.74; C 12.22 6.04 15.06"], "atoms_of_the_face_that_they_are_bonded_to": "Ti 8.04 10.68 12.37; Ti 10.69 12.05 12.46; Ti 12.02 2.68 12.47; Ti 4.00 5.33 12.36; Ti 5.34 2.66 12.45; Ti 10.69 5.34 12.35"}, "notes_on_the_results": {"doubts": ["By r²SCAN+rVV10 this form wouldn't be taken up in 100 s at 100 Pa and then stay for a second, between 100 and 300 °C, so the layer may not form."]}, "run_times": ["search for a layer's packing with the learned potential PET-MAD and D3(BJ), 5 runs (187 to 295 atoms): 515 to 2,335 s each on 32 vCPUs (AMD EPYC).", "r²SCAN+rVV10 relaxation, with the learned potential PET-MAD choosing the steps, 3 runs (160 to 214 atoms): 100 to 575 s each on 16 vCPUs (AMD EPYC).", "r²SCAN+rVV10 single point, with a search for lower electronic states, 2 runs (160 atoms): 979 to 3,727 s each on 16 vCPUs (AMD EPYC, Intel Xeon).", "anneals by molecular dynamics, and relaxations with a learned potential, and not DFT, 4 runs (187 to 268 atoms): 155 to 282 s each on one shared H100.", "r²SCAN+rVV10 start of a relaxation, with the learned potential PET-MAD choosing the steps, 20 runs (187 to 268 atoms): 269 to 1,225 s each on 16 vCPUs (AMD EPYC, Intel Xeon).", "a run of the DFT code that needed more memory, 11 runs (187 to 268 atoms): 377 to 4,509 s each on 16 vCPUs (AMD EPYC, Intel Xeon).", "r²SCAN+rVV10 single point, with a search for lower electronic states, 7 runs (160 to 268 atoms): 1,107 to 2,970 s each on 32 vCPUs (AMD EPYC, Intel Xeon).", "r²SCAN+rVV10 relaxation of a molecule in the DFT code, with the learned potential PET-MAD choosing the steps (28 atoms): 81 s on 16 vCPUs (Intel Xeon).", "r²SCAN+rVV10 single point of a molecule in the DFT code, with a search for lower electronic states (28 atoms): 42 s on 16 vCPUs (AMD EPYC).", "r²SCAN+rVV10 relaxation of a molecule in the DFT code, with the learned potential PET-MAD choosing the steps (2 atoms): 24 s on 8 vCPUs (AMD EPYC).", "r²SCAN+rVV10 single point of a molecule in the DFT code, with a search for lower electronic states (2 atoms): 29 s on 8 vCPUs (AMD EPYC).", "search for a layer's weakest molecule with the learned potential PET-MAD and D3(BJ) (241 atoms): 200 s on 16 vCPUs (AMD EPYC).", "rev-vdW-DF2 single point, with a search for lower electronic states, 4 runs (160 to 214 atoms): 351 to 1,269 s each on 16 vCPUs (AMD EPYC, Intel Xeon).", "optB88-vdW single point, with a search for lower electronic states, 3 runs (160 to 214 atoms): 523 to 1,380 s each on 16 vCPUs (AMD EPYC, Intel Xeon).", "RPBE single point, with a search for lower electronic states, 5 runs (160 to 268 atoms): 418 to 649 s each on 16 vCPUs (AMD EPYC).", "RPBE single point, with a search for lower electronic states (187 atoms): 331 s on 32 vCPUs (AMD EPYC).", "rev-vdW-DF2 single point, with a search for lower electronic states, 2 runs (241 to 268 atoms): 361 to 374 s each on 32 vCPUs (AMD EPYC).", "optB88-vdW single point, with a search for lower electronic states, 3 runs (214 to 268 atoms): 363 to 1,374 s each on 32 vCPUs (AMD EPYC, Intel Xeon).", "rev-vdW-DF2 single point of a molecule in the DFT code, with a search for lower electronic states (28 atoms): 109 s on 16 vCPUs (Intel Xeon).", "optB88-vdW single point of a molecule in the DFT code, with a search for lower electronic states (28 atoms): 103 s on 16 vCPUs (Intel Xeon).", "RPBE single point of a molecule in the DFT code, with a search for lower electronic states (28 atoms): 51 s on 16 vCPUs (Intel Xeon).", "rev-vdW-DF2 single point of a molecule in the DFT code, with a search for lower electronic states (2 atoms): 18 s on 8 vCPUs (AMD EPYC).", "optB88-vdW single point of a molecule in the DFT code, with a search for lower electronic states (2 atoms): 18 s on 8 vCPUs (AMD EPYC).", "RPBE single point of a molecule in the DFT code, with a search for lower electronic states (2 atoms): 11 s on 8 vCPUs (AMD EPYC).", "a run of the DFT code that needed more memory (187 atoms): 1,245 s on 32 vCPUs (Intel Xeon).", "r²SCAN+rVV10 single point, with a search for lower electronic states (187 atoms): 786 s on 60 vCPUs (AMD EPYC)."]}